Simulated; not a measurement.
{"formula": "CsCaInS3", "space_group": "Cmcm", "property": "band gap", "method": {"name": "HSE06, without phonons or spin–orbit coupling, but for the values that name the coupling", "program": "dft", "known_error": "In our tests on 150 semiconductors to which it gave 1 to 4 eV, HSE06 missed the measured gap by 0.3 eV on average, and was up to about 1 eV too narrow in ionic ones."}, "structure": {"cell": {"a": 4.141, "b": 15.507, "c": 11.021}, "sites": [["Cs", "4c", 0, 0.2626, 0.25], ["Ca", "4a", 0, 0, 0], ["In", "4c", 0, 0.544, 0.25], ["S", "4c", 0, 0.9466, 0.25], ["S", "8f", 0, 0.3806, 0.5593]], "relaxed_in": "r²SCAN+rVV10", "starting_structure": "a calculated one from the Open Quantum Materials Database"}, "values": {"band_gap_eV": 3.07, "gap_type": "direct", "valence_top_at": "Γ", "conduction_bottom_at": "Γ", "least_direct_gap_eV": 3.07, "band_gap_with_spin_orbit_eV": 3.06}, "ground_state": {"method": "r²SCAN+rVV10", "program": "dft", "energy_above_hull_meV_per_atom": 67, "band_gap_eV": 2.45, "magnetic_order": "none"}, "notes_on_the_results": {"notes": ["The gap with spin–orbit coupling is HSE06's, less the 0.01 eV that the coupling takes from the gap in r²SCAN on this structure."]}, "run_times": {"this_property": ["HSE06 single point with band energies (12 atoms, 24 k-points, bands at 2 k-points): 20 s on 16 vCPUs (Intel Xeon).", "r²SCAN single point, 2 runs (12 atoms): 12 s (24 k-points) and 21 s (120 k-points) on 4 vCPUs (Intel Xeon).", "r²SCAN single point with band energies (12 atoms, 24 k-points, bands at 52 k-points): 12 s on 16 vCPUs (Intel Xeon).", "r²SCAN single point with band energies (12 atoms, 24 k-points, bands at 4 k-points): 10 s on 4 vCPUs (Intel Xeon).", "r²SCAN+SOC single point with band energies (12 atoms, 24 k-points, with a search for the band edges over many further k-points): 16 s on 16 vCPUs (Intel Xeon).", "Together these used 16 vCPU-minutes.", "Of these, the runs added for a study of the band edges with spin–orbit coupling (methods run: r²SCAN, r²SCAN+SOC) used 10 vCPU-minutes.", "A calculation may also rest on runs that weren't added for it."]}}